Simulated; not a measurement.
{"film": "Mo3Si", "face": "Mo₃Si(110)", "precursor": "Mo(N(CH3)2)4", "co_reactants": ["SiHCl3", "H2"], "about": "A calculated cycle of thermal atomic layer deposition (ALD), in growth on one face of the film itself, so it says nothing of nucleation on another material. Its values are calculated, and use a measurement only where they say so. The precursor and the process may never have been tried, and volatility wasn't calculated. * marks an adsorbed species, (g) a gas and (s) a solid. Formulas show which atoms are joined, and no multiple bonds.", "caveat": "In rev-vdW-DF2's tests of this slab with Cl, CO and an adatom, a finer k-mesh than the energies' moved an energy of adsorption by up to 0.008 eV (0.5%), a wider cell (where the site was the same) by 0.005 eV (0.3%), and more held layers by 0.05 eV (3.1%), where the percentages are of those energies' mean size.", "series": ["Thermal ALD on Mo₃Si(110) with SiHCl3 and then H2, in which the metal's precursor changes", "Thermal ALD on Mo₃Si(110) from Mo(N(CH3)2)4, in which the co-reactant changes", "Thermal ALD from Mo(N(CH3)2)4 and SiHCl3 and then H2, in which the film or its face changes"], "conditions": "Mo(N(CH3)2)4 at 10 Pa for 2 s, then SiHCl3 at 100 Pa for 10 s, then H2 at 100 Pa for 10 s, each followed by 5 s in vacuum.", "method": {"slab": "The slab was cut from the crystal at rev-vdW-DF2's lattice (a = 4.891 Å), and is 6.7 Å thick, with its lowest 44% of atoms held and Si outermost. In rev-vdW-DF2 it had the lowest surface energy of 15 endings of 5 low-index faces that aren't polar, each in its smallest cell, at chemical potentials midway between those of the film's equilibria with its two neighbouring solids.", "dft": "Plane-wave PAW DFT in our DFT code. Each adsorbed fragment and each step was calculated alone on a slab about 11 to 14 Å wide. Learned potentials proposed poses and paths, and rev-vdW-DF2 gave the structures and the adsorbates' harmonic vibrations. r²SCAN+rVV10, optB88-vdW and RPBE are single points on those. optB88-vdW is close kin to rev-vdW-DF2, so their agreement shows little. RPBE has no dispersion, and can leave a molecule unbound on those structures, which acts as a false barrier to its landing, so its kinetics means little for bulky precursors.", "network": "The steps were listed by rule: the loss of each ligand, the scissions of small fragments, chosen transfers of H and of ligands, and the ways to volatile products. A step outside that list may be faster. A metal complex or silane that any of our cycles doses is taken only in the pose in which it lands, even where a step makes it on the face. Some have a form that is lower by 0.2 to about 2 eV, so such a step can be far too slow. A larger ligand breaks down only by the one or two routes that a rough search with the learned potential PET-MAD found easiest, and takes H in one order. That choice matters: for one Ru precursor, adding other cycles' carbon fragments cut the growth 7 to 600 times, and the precursor's own deposition thousands of times.", "rates": "Harmonic transition-state theory, on the adsorbates' own modes less a saddle's lowest, with those under 50 cm⁻¹ raised to that, and ideal gases with their full entropy. There's no tunnelling, and equivalent paths count once. Diffusion and a molecule's landing in its adsorbed state are assumed to have no barrier. An atom joins or leaves a solid, with no barrier, as a bare adatom. On a flat face a lone one usually lies well above the solid, so the last ligand may leave more easily at a real step or island. A metal atom can also do so with one of the face's O, as at a kink, and in a further run with one halogen. Either can give etching, which may or may not be real. Where DFT's layers of a compound film's own elements, or of Al or Zn, gather into islands, atoms also pass straight between those and the solids, which can speed etching as well as growth, though a step's values are a lone adatom's. Other atoms first have to leave theirs.", "simulation": "Our own mean-field rate equations, with 15 sites a nm² and nothing fitted to measurements, ran from the clean face for up to 100 cycles. Residues can go on building up for thousands, so even a growth that isn't marked as still changing may later fall, or stop. By-products never return, one with a metal, Si or B but no C or H leaves no faster than its vapour pressure in that functional allows (where it isn't also a reactant, and the calculated solids and 100 Pa of O2 can make it up; RPBE's is often many powers of ten above the others', and can give false etching), and the face keeps its structure. In a cycle, residues stay on top and block the face, and a solid that their chemical potentials favour is only noted. The precursor was also run by itself, on the steps that all its cycles on this face share, and once more with its metal's carbides, nitrides, oxides and phosphides free to grow and one atomic layer of the film within reach. Any carbon of its own can also become graphite, with no barrier, in a third such run, and in no other. In those three its own O, and its N except on a nitride, are crowded as its other fragments are. No other solid has a surface of its own, so the model can miss the growth of an oxide that ends a real window. The cycles ended sooner only where they repeated exactly, or were very slow to integrate. Any others are marked as still changing if their deposit varied by over 5% plus 0.005 atoms a nm² in the last 30, unless they swing. A swing's mean can depend on the time steps. The metal and each calculated compound of the film's two elements can grow, with no barrier to nucleation or to mixing, though a bare metal atom reaches a compound only through its pure solid, and one atomic layer of the earlier film can react in each cycle, or in the whole of a reactant's run by itself. Many windows rest on that depth. Si or B that nothing takes up stays adsorbed, so its dose limits itself by assumption. Bare foreign adatoms that are under 1e-20 a site name no solid, unless the face also holds islands of them, or bare carbon chains.", "crowding": "A fragment's binding weakens as in DFT's layers of it, or of one with the same two or more atoms other than H, and steeply beyond the densest, which a small cell can make too sharp for a large ligand. Any other, and NH3, is raised by the layer's spreading pressure times its van der Waals footprint, and if it's volatile by at most its binding. Any attraction in DFT's layers is left out, unless single atoms gather into islands. A gas with a calculated vapour pressure counts as volatile above 1e-4 Pa, a sharp switch that can itself start or stop the growth. Only this cycle's own layers lend their curves, so another cycle on this face may crowd the same fragment differently. A molecule that may lie on top of the layer takes almost no room, so one that evaporates slowly can pile up past a layer. A metal complex's saddle is raised as its reactants are, and any other by the mean of its two sides. There are no hydrogen bonds between unlike species, so NH3 and H2O are hindered too much. In 5678 of our rev-vdW-DF2 calculations of a fragment or a saddle in a layer of another, made after this rule was chosen, the mean rise was 0.52 eV, and 0.80 eV by this rule, whose mean error was 0.50 eV (77% of the rises' mean size). 40% of those layers were of O, CO, Cl or F, and 75% on pure metals. A full layer can jam, since a step's products need their whole size in it, which can give a false lack of growth. Growth can be very sensitive to those sizes: making one residue 7% smaller cut one cycle's a hundredfold, and giving fragments that differ only in H their own sizes, in place of one, moved some onsets by over 200 K, in several functionals alike. The model also assumes that H crowds only H, that bare metal atoms crowd only each other, that a co-reactant's own O, N, halogen, Si, B, Al or Zn species crowd only each other (but for O beside a halide or oxide precursor), and that all the rest crowd each other. In DFT's layers those groups do crowd each other. The assumption stands in for a real layer's defects and for reactions on top of it, so the groups' amounts can add up to more than a real face holds. One further run has a single group. Where a layer was calculated in two cells, and its lone fragment binds more strongly in the wider one than in the narrower, that gain is left out, as is any smaller repulsion."}, "checks_against_measurements": ["This model missed our pass mark against published processes (70% of each outcome right, and temperatures within 50 K, better than guessing their median and 75% in order). So did an earlier version, whose cases guided its changes. It ran at its own doses, on flat faces, and is fitted to no case, but wasn't built blind to any. Growth counted, self-limited or not, at any temperature that the paper tried, unless one foreign solid stayed favoured. The figures are rev-vdW-DF2's. Its new cases are too few for a pass. Of 6 processes that grew the metal, it grew it in 3, but all of those are just old cases with one more dose. In 6 that grew an oxide or a nitride, it grew no metal, but nothing else either. For 7 precursors, its temperatures of decomposition were a mean 219 K from the published ones (42% of the absolute temperature; +162 K with its sign), or 120 K (23%; +40 K) if their carbon can become graphite, against 85 K for guessing their median. Many of the published ones are only upper bounds, and one is disputed. On the old cases, which are no test of the changes, it grew the metal in 19 of the 24 that did (RPBE in 4, and rev-vdW-DF2 in 2 if every adsorbate crowds every other), and wrongly in 3 of the 11 that didn't. It was off by 78 K (16%; +58 K) in 18 lowest reported temperatures of growth, against 47 K for guessing, and by 267 K (50%; +255 K) in 8 of decomposition, or 126 K (24%; +37 K) with graphite, against 86 K. Temperatures outside 50 to 650 °C count as those ends, and without graphite 9 of the 15 precursors didn't decompose below 650 °C. Most of the processes that grew the metal burn the ligands of Ru, Rh or Ir, and none confirms the model's growth from a chloride, or of a silicide or an aluminide.", "Against the tabulated enthalpies of 26 whole reactions of 12 precursors (halides, carbonyls and RuO₄), for each molecule of precursor, the mean absolute error was 1.57 eV (47% of the mean size) in rev-vdW-DF2, 1.59 (47%) in r²SCAN+rVV10, 1.94 (57%) in optB88-vdW and 1.76 (52%) in RPBE. Every one was too far uphill in every method, so the methods' spread doesn't show this error. VASP repeated three of them in all but RPBE, and was a further 0.05 to 0.36 eV uphill (2% to 13% of the error). In rev-vdW-DF2, 93 differences between them of over 0.3 eV (5.1 on average) were 15% off, and 95% had the right sign. So rev-vdW-DF2 missed our pass mark (0.5 eV and 15%). For 3 that burn two precursors' ligands, the mean absolute error was 5.53 eV (8.9% of the mean size) in rev-vdW-DF2, 4.46 (7.1%) in r²SCAN+rVV10, 5.67 (9.1%) in optB88-vdW and 4.88 (7.8%) in RPBE. So rev-vdW-DF2 missed our pass mark (the same).", "Against 15 barriers of small molecules on Ru, Rh, Ir and NiAl, derived from measurements (three are those of functionals that match molecular beams, one of them RPBE), the mean absolute error was 0.41 eV (46% of the mean size) in rev-vdW-DF2, 0.50 (55%) in r²SCAN+rVV10, 0.35 (39%) in optB88-vdW and 0.16 (18%) in RPBE. On average rev-vdW-DF2 put the 7 from the gas 0.56 eV (77%) too low, the 5 splittings on the surface 0.29 eV (31%) too low and the 3 recombinations 0.28 eV (22%) too high. In rev-vdW-DF2, 29 differences between them of over 0.2 eV (0.87 on average) were 58% off, and 86% had the right sign. So rev-vdW-DF2 missed our pass mark (0.2 eV and 25%, with differences under 50% off and 85% right in sign). RPBE met it. Trends between faces are barely tested. No measured case had a halogen, a precursor or a large ligand, or was on Mo or a silicide.", "Against 9 binding energies of H, O and small molecules on Ru, Rh and Ir, derived from measurements, the mean absolute error was 0.33 eV (29% of the mean size) in rev-vdW-DF2, 0.49 (43%) in r²SCAN+rVV10, 0.33 (29%) in optB88-vdW and 0.29 (25%) in RPBE. In rev-vdW-DF2, all of them were too strong. RPBE's error is mostly that of NH₃ and two alkanes, which it binds too weakly or not at all. In rev-vdW-DF2, 7 differences between them of over 0.2 eV (0.61 on average) were 25% off, and 100% had the right sign. So rev-vdW-DF2 missed our pass mark (0.2 eV and 25%, with differences under 50% off and 85% right in sign). Trends between faces are barely tested. No measured case had a halogen, a precursor or a large ligand, or was on Mo or a compound."], "this_network": {"fragments": 76, "steps": {"with a saddle": 114, "with no saddle on their lowest proposed path": 2, "with an estimated top": 2, "dropped, since a fragment of theirs falls apart by itself": 1}, "layers": 18}, "how_steps_are_given": "Each functional's list is the reaction energy and the barrier (electronic, in eV), and log10 of the rate constant per second at 200, 300 and 400 °C. All are for the bare face, and count from reactants that lie apart, so crowding changes them. A rate is the constant times each reactant's coverage, and a landing's is for one site at its dose's pressure. The bonds and the prefactor are rev-vdW-DF2's, and the prefactor goes with the electronic barrier at 300 °C. The lists of fastest steps rank only scissions, chosen transfers and desorption, and not additions or most other reverse steps, which may be faster.", "cycle": {"simulation": "rev-vdW-DF2's at 300 °C", "outcome": "growth, off the film's composition; a dose converts or removes nearly all of the main solid within reach, so the amounts may depend on that assumed depth; the deposit rises steeply with a longer dose of Mo(N(CH3)2)4, to several layers; the precursor by itself deposits more if its residues can form Mo2C", "its last cycle's balance for each Mo atom, to two figures, without traces but with side reactions, which an endless supply of gas can make huge": "Mo(N(CH3)2)4(g) + 13 SiHCl3(g) → 0.99 MoSi2(s) + 7.2 SiCl4(g) + 3.3 CH3NCH2(g) + 3.4 SiCl2(g) + 0.34 C2H4(g) + 0.67 HCN(g) + 7.9 H2(g) + 2.2 HCl(g)", "route": "One closed route along that cycle's net flows, for one unit of MoSi2. Others run beside it, so its net reaction needn't be the balance. On balance this route takes up no H2.", "net": {"reaction": "Mo(N(CH3)2)4(g) + 8 SiHCl3(g) → MoSi2(s) + 6 SiCl4(g) + 4 CH3NCH2(g) + 6 H2(g)", "electronic energy, and free energy at 200, 300 and 400 °C with each gas at 1 bar, in eV": {"rev-vdW-DF2": [1.83, -2.88, -3.68, -4.5], "r²SCAN+rVV10": [2.24, -2.47, -3.27, -4.09], "optB88-vdW": [2.41, -2.29, -3.1, -3.91], "RPBE": [1.57, -3.13, -3.94, -4.75]}, "agreement": "The functionals agree on the sign at 300 °C, where they differ by up to 0.84 eV, or 24% of its mean size.", "by_other_methods": {"about": "Enthalpy at 298 K, partly from measurement. The gases and the solid's free atoms are in each method, in Gaussians, with rev-vdW-DF2's vibrations. The atoms condense by their elements' measured enthalpies of sublimation (CRC Handbook, 2000), and a compound forms from its elements in rev-vdW-DF2. It has no spin–orbit coupling, whose lowering of a heavy atom would put deposition further downhill. No rate or simulation uses it. Against the tabulated enthalpies of 12 reductions of gaseous halides and oxides by H₂, the mean absolute error was 0.46 eV (20% of the mean size) in ωB97M-V, 0.55 (23%) in ωB97M(2) and 0.35 (15%) in CCSD(T). So ωB97M-V missed our pass mark (0.5 eV and 15%). On the 26 reactions by which the slabs' methods were checked, the mean absolute error was 0.72 eV (21% of the mean size) in ωB97M-V, 0.85 (25%) in ωB97M(2) and 0.32 (9.4%) in CCSD(T). On the 3 that burn ligands, the mean absolute error was 1.68 eV (2.7% of the mean size) in ωB97M-V, 1.68 (2.7%) in ωB97M(2) and 0.32 (2.1%) in CCSD(T) (on the 1 that gave a value). No scored case had Rh or Ir.", "enthalpy_at_25_°C_eV": {"CCSD(T)": 0.29, "ωB97M-V": 0.46, "ωB97M(2)": 0.82}}}, "doses": [{"dose": "Mo(N(CH3)2)4", "sum": "3/7 MoSi2(s) + Mo(N(CH3)2)4(g) → 2/7 Mo5Si3(s) + 4 CH3NCH2(g) + 2 H2(g)", "steps": [{"step": "Mo(N(CH3)2)4(g) → Mo(N(CH3)2)4*", "rev-vdW-DF2": [-1.25, 0.0, 3.7, 3.6, 3.6], "r²SCAN+rVV10": [-1.39, 0.0, 3.7, 3.6, 3.6], "optB88-vdW": [-1.39, 0.0, 3.7, 3.6, 3.6], "RPBE": [-0.08, 0.0, -1.2, -1.0, -0.9]}, {"step": "Mo(N(CH3)2)4* → Mo(CH3NCH2)(N(CH3)2)3* + H*", "rev-vdW-DF2": [-1.82, 0.0, 13.0, 13.1, 13.1], "r²SCAN+rVV10": [-1.84, 0.0, 13.0, 13.1, 12.3], "optB88-vdW": [-1.57, 0.0, 12.7, 11.8, 11.3], "RPBE": [0.13, 1.44, -6.3, -3.8, -2.0], "bonds_at_the_saddle": "C–H 1.47 Å", "log10_prefactor": 13.1}, {"step": "Mo(CH3NCH2)(N(CH3)2)3* → Mo(N(CH3)2)3* + CH3NCH2*", "rev-vdW-DF2": [-1.02, 0.27, 9.9, 10.5, 10.9], "r²SCAN+rVV10": [-0.93, 0.32, 9.4, 10.1, 10.5], "optB88-vdW": [-1.07, 0.23, 10.4, 10.9, 11.2], "RPBE": [-1.14, 0.06, 12.1, 12.3, 12.4], "bonds_at_the_saddle": "Mo–C 3.26 Å", "log10_prefactor": 12.9}, {"step": "Mo(N(CH3)2)3* → Mo(N(CH3)2)2* + N(CH3)2*", "rev-vdW-DF2": [-0.46, 0.42, 8.9, 9.7, 10.2], "r²SCAN+rVV10": [-0.5, 0.33, 9.8, 10.5, 10.9], "optB88-vdW": [-0.3, 0.5, 8.0, 9.0, 9.6], "RPBE": [-0.39, 0.3, 10.1, 10.7, 11.1], "bonds_at_the_saddle": "Mo–N 3.03 Å", "log10_prefactor": 13.3}, {"step": "Mo(N(CH3)2)2* → Mo(N(CH3)2)* + N(CH3)2*", "rev-vdW-DF2": [0.33, 0.72, 7.1, 8.4, 9.4], "r²SCAN+rVV10": [0.38, 0.77, 6.5, 7.9, 8.9], "optB88-vdW": [0.34, 0.66, 7.8, 9.0, 9.8], "RPBE": [0.28, 0.3, 10.1, 10.7, 11.2], "bonds_at_the_saddle": "Mo–N 3.13 Å", "log10_prefactor": 14.7}, {"step": "Mo(N(CH3)2)* → Mo(CH3NCH2)* + H*", "rev-vdW-DF2": [0.37, 0.87, 6.3, 7.6, 8.6], "r²SCAN+rVV10": [0.39, 0.9, 5.9, 7.3, 8.3], "optB88-vdW": [0.46, 0.92, 5.7, 7.2, 8.2], "RPBE": [0.49, 0.63, 8.6, 9.4, 9.9], "bonds_at_the_saddle": "C–H 1.70 Å", "log10_prefactor": 15.3}, {"step": "Mo(CH3NCH2)* → Mo* + CH3NCH2*", "rev-vdW-DF2": [0.45, 1.09, 1.5, 3.4, 4.8], "r²SCAN+rVV10": [0.52, 1.17, 0.5, 2.7, 4.2], "optB88-vdW": [0.45, 1.05, 1.8, 3.7, 5.1], "RPBE": [0.58, 1.16, 0.6, 2.8, 4.2], "bonds_at_the_saddle": "Mo–N 2.86 Å", "log10_prefactor": 13.0}, {"step": "N(CH3)2* → CH3NCH2* + H*", "times": "2", "rev-vdW-DF2": [0.37, 0.94, 4.1, 5.6, 6.6], "r²SCAN+rVV10": [0.41, 1.01, 3.3, 5.0, 6.1], "optB88-vdW": [0.44, 1.02, 3.2, 4.9, 6.1], "RPBE": [0.55, 1.06, 2.8, 4.6, 5.8], "bonds_at_the_saddle": "C–H 1.56 Å", "log10_prefactor": 13.9}, {"step": "CH3NCH2* → CH3NCH2(g)", "times": "4", "rev-vdW-DF2": [1.68, 1.68, 1.1, 4.0, 6.1], "r²SCAN+rVV10": [1.74, 1.74, 0.4, 3.5, 5.6], "optB88-vdW": [1.66, 1.66, 1.2, 4.1, 6.2], "RPBE": [0.68, 0.68, 11.7, 12.8, 13.1], "log10_prefactor": 18.8}, {"step": "2 H* → H2*", "times": "2", "rev-vdW-DF2": [-0.2, 0.04, 13.0, 13.1, 13.1], "r²SCAN+rVV10": [-0.16, 0.1, 13.0, 13.1, 13.1], "optB88-vdW": [-0.27, 0.0, 13.0, 13.1, 13.1], "RPBE": [-0.3, 0.0, 13.0, 13.1, 13.1], "bonds_at_the_saddle": "H–H 1.39 Å", "log10_prefactor": 13.4}, {"step": "H2* → H2(g)", "times": "2", "rev-vdW-DF2": [0.38, 0.38, 11.6, 12.2, 12.5], "r²SCAN+rVV10": [0.45, 0.45, 10.9, 11.5, 12.0], "optB88-vdW": [0.32, 0.32, 12.2, 12.6, 12.9], "RPBE": [0.16, 0.16, 13.0, 13.1, 13.1], "log10_prefactor": 15.5}, {"step": "Mo* → Mo(s)", "reaction_energy_eV": {"rev-vdW-DF2": -1.19, "r²SCAN+rVV10": -1.27, "optB88-vdW": -1.19, "RPBE": -1.09}}, {"step": "5/7 MoSi2(s) → 1/7 Mo5Si3(s) + Si*", "times": "3/5", "reaction_energy_eV": {"rev-vdW-DF2": 0.2, "r²SCAN+rVV10": 0.25, "optB88-vdW": 0.17, "RPBE": 0.26}}, {"step": "5/3 Mo(s) + Si* → 1/3 Mo5Si3(s)", "times": "3/5", "reaction_energy_eV": {"rev-vdW-DF2": -0.64, "r²SCAN+rVV10": -0.76, "optB88-vdW": -0.61, "RPBE": -0.73}}]}, {"dose": "SiHCl3", "sum": "2/7 Mo5Si3(s) + 8 SiHCl3(g) → 10/7 MoSi2(s) + 6 SiCl4(g) + 4 H2(g)", "steps": [{"step": "SiHCl3(g) → SiHCl3*", "times": "8", "rev-vdW-DF2": [-0.49, 0.0, 4.8, 4.8, 4.8], "r²SCAN+rVV10": [-0.52, 0.0, 4.8, 4.8, 4.8], "optB88-vdW": [-0.56, 0.0, 4.8, 4.8, 4.8], "RPBE": [0.21, 0.21, -0.8, -0.2, 0.3]}, {"step": "SiHCl3* → SiCl3* + H*", "times": "8", "rev-vdW-DF2": [-0.91, 0.0, 12.1, 12.1, 12.1], "r²SCAN+rVV10": [-0.84, 0.0, 12.2, 12.2, 12.2], "optB88-vdW": [-0.79, 0.02, 11.9, 11.9, 11.9], "RPBE": [-0.56, 0.09, 11.1, 11.3, 11.4], "bonds_at_the_saddle": "Si–H 1.53 Å", "log10_prefactor": 12.1}, {"step": "SiCl3* → SiCl2* + Cl*", "times": "2", "rev-vdW-DF2": [0.09, 0.33, 9.5, 10.1, 10.6], "r²SCAN+rVV10": [0.09, 0.42, 8.7, 9.4, 10.0], "optB88-vdW": [0.14, 0.35, 9.3, 10.0, 10.4], "RPBE": [0.15, 0.45, 8.3, 9.2, 9.7], "bonds_at_the_saddle": "Si–Cl 3.01 Å", "log10_prefactor": 13.1}, {"step": "SiCl2* → SiCl* + Cl*", "times": "2", "rev-vdW-DF2": [0.01, 0.42, 8.3, 9.1, 9.6], "r²SCAN+rVV10": [-0.02, 0.46, 7.8, 8.7, 9.3], "optB88-vdW": [0.05, 0.44, 8.1, 8.9, 9.5], "RPBE": [-0.03, 0.31, 9.5, 10.0, 10.4], "bonds_at_the_saddle": "Cl–Si 2.25 Å", "log10_prefactor": 12.7}, {"step": "SiCl* → Cl* + Si*", "times": "2", "rev-vdW-DF2": [-0.14, 0.24, 10.0, 10.4, 10.7], "r²SCAN+rVV10": [-0.07, 0.36, 8.7, 9.3, 9.8], "optB88-vdW": [-0.07, 0.27, 9.6, 10.1, 10.5], "RPBE": [0.12, 0.39, 8.4, 9.1, 9.6], "bonds_at_the_saddle": "Si–Cl 2.30 Å", "log10_prefactor": 12.5}, {"step": "SiCl3* + Cl* → SiCl4*", "times": "6", "note": "Its top is the highest of several saddles.", "rev-vdW-DF2": [1.21, 1.47, -3.3, -0.5, 1.4], "r²SCAN+rVV10": [1.04, 1.39, -2.5, 0.1, 2.0], "optB88-vdW": [1.14, 1.47, -3.3, -0.5, 1.4], "RPBE": [0.78, 1.41, -2.6, 0.0, 1.9], "bonds_at_the_saddle": "Si–Cl 2.14 Å", "log10_prefactor": 12.4}, {"step": "SiCl4* → SiCl4(g)", "times": "6", "rev-vdW-DF2": [0.43, 0.43, 11.7, 12.3, 12.7], "r²SCAN+rVV10": [0.47, 0.47, 11.3, 11.9, 12.4], "optB88-vdW": [0.54, 0.54, 10.6, 11.3, 11.9], "RPBE": [-0.3, 0.0, 13.0, 13.1, 13.1], "log10_prefactor": 16.1}, {"step": "1/7 Mo5Si3(s) + Si* → 5/7 MoSi2(s)", "times": "2", "reaction_energy_eV": {"rev-vdW-DF2": -0.2, "r²SCAN+rVV10": -0.25, "optB88-vdW": -0.17, "RPBE": -0.26}}, {"step": "2 H* → H2*", "times": "4", "values": "as above"}, {"step": "H2* → H2(g)", "times": "4", "values": "as above"}]}]}, "competing_reactions": {"fastest_steps_of_each_reactant_and_ligand": {"Mo(N(CH3)2)4*": [{"step": "Mo(N(CH3)2)4* → Mo(CH3NCH2)(N(CH3)2)3* + H*", "values": "as above"}, {"step": "Mo(N(CH3)2)4* → Mo(N(CH3)2)3* + N(CH3)2*", "note": "Its lowest proposed path had no saddle. Any further barrier is the height of a pose on that path over the lowest one.", "rev-vdW-DF2": [-3.2, 0.24, 10.7, 11.2, 11.6], "r²SCAN+rVV10": [-3.18, 0.24, 10.7, 11.3, 11.6], "optB88-vdW": [-3.08, 0.24, 10.7, 11.2, 11.6], "RPBE": [-1.55, 0.52, 7.7, 8.7, 9.5], "log10_prefactor": 13.3}, {"step": "Mo(N(CH3)2)4* → Mo(N(CH3)2)4(g)", "rev-vdW-DF2": [1.25, 1.25, 5.4, 7.5, 8.9], "r²SCAN+rVV10": [1.39, 1.39, 3.9, 6.3, 7.9], "optB88-vdW": [1.39, 1.39, 3.9, 6.2, 7.9], "RPBE": [0.08, 0.08, 13.0, 13.1, 13.1], "log10_prefactor": 18.5}], "SiHCl3*": [{"step": "SiHCl3* → SiCl3* + H*", "values": "as above"}, {"step": "SiHCl3* → SiHCl2* + Cl*", "note": "Its top is the highest of several saddles.", "rev-vdW-DF2": [-1.01, 0.01, 12.0, 12.0, 12.0], "r²SCAN+rVV10": [-0.93, 0.0, 12.0, 12.0, 12.0], "optB88-vdW": [-0.89, 0.02, 11.8, 11.8, 11.9], "RPBE": [-0.76, 0.08, 11.1, 11.3, 11.4], "bonds_at_the_saddle": "Si–Cl 2.04 Å", "log10_prefactor": 12.0}, {"step": "SiHCl3* → SiHCl3(g)", "rev-vdW-DF2": [0.49, 0.49, 11.2, 12.0, 12.5], "r²SCAN+rVV10": [0.52, 0.52, 10.9, 11.7, 12.2], "optB88-vdW": [0.56, 0.56, 10.5, 11.3, 11.9], "RPBE": [-0.21, 0.0, 13.0, 13.1, 13.1], "log10_prefactor": 16.2}], "H2*": [{"step": "H2* → H2(g)", "values": "as above"}, {"step": "H2* → 2 H*", "rev-vdW-DF2": [0.2, 0.24, 10.7, 11.1, 11.3], "r²SCAN+rVV10": [0.16, 0.26, 11.1, 11.4, 11.6], "optB88-vdW": [0.27, 0.27, 9.9, 10.4, 10.7], "RPBE": [0.3, 0.3, 9.7, 10.2, 10.6], "bonds_at_the_saddle": "H–H 1.39 Å", "log10_prefactor": 13.2}], "N(CH3)2*": [{"step": "N(CH3)2* → CH3NCH2* + H*", "values": "as above"}]}, "the_precursor_alone": {"about": "One dose and purge of the precursor on the clean face at 400 °C, in rev-vdW-DF2's simulation.", "gases_given_off_less_taken_up_per_nm2": {"CH3NCH2(g)": 99, "H2(g)": 81, "Mo(N(CH3)2)4(g)": -28, "HCN(g)": 12, "N2(g)": 0.17}, "left_on_each_nm2": {"C2*": 6.5, "C*": 0.072}, "one_of_its_routes": "Mo(N(CH3)2)4(g) → Mo(s) + 4 CH3NCH2(g) + 2 H2(g)", "steps": [{"step": "Mo(N(CH3)2)4(g) → Mo(N(CH3)2)4*", "values": "as above"}, {"step": "Mo(N(CH3)2)4* → Mo(CH3NCH2)(N(CH3)2)3* + H*", "values": "as above"}, {"step": "Mo(CH3NCH2)(N(CH3)2)3* → Mo(N(CH3)2)3* + CH3NCH2*", "values": "as above"}, {"step": "Mo(N(CH3)2)3* → Mo(N(CH3)2)2* + N(CH3)2*", "values": "as above"}, {"step": "Mo(N(CH3)2)2* → Mo(N(CH3)2)* + N(CH3)2*", "values": "as above"}, {"step": "Mo(N(CH3)2)* → Mo(CH3NCH2)* + H*", "values": "as above"}, {"step": "Mo(CH3NCH2)* → Mo* + CH3NCH2*", "values": "as above"}, {"step": "N(CH3)2* → CH3NCH2* + H*", "times": "2", "values": "as above"}, {"step": "CH3NCH2* → CH3NCH2(g)", "times": "4", "values": "as above"}, {"step": "2 H* → H2*", "times": "2", "values": "as above"}, {"step": "H2* → H2(g)", "times": "2", "values": "as above"}, {"step": "Mo* → Mo(s)", "values": "as above"}]}, "by_thermodynamics": {"about": "Each reactant's most favourable overall reaction by itself or with the film, whatever its rate, among the calculated solids and this network's gases, by rev-vdW-DF2's free energy at 300 °C.", "Mo(N(CH3)2)4": {"reaction": "15/2 Mo3Si(s) + Mo(N(CH3)2)4(g) → 3/2 Mo5Si3(s) + Si3N4(s) + 8 Mo2C(s) + 12 H2(g)", "electronic energy, and free energy at 200, 300 and 400 °C with each gas at 1 bar, in eV": {"rev-vdW-DF2": [-5.75, -14.14, -15.34, -16.57], "r²SCAN+rVV10": [-4.56, -12.96, -14.15, -15.38], "optB88-vdW": [-6.26, -14.66, -15.85, -17.08], "RPBE": [-2.05, -10.44, -11.64, -12.87]}, "agreement": "The functionals agree on the sign at 300 °C, where they differ by up to 4.21 eV, or 30% of its mean size."}, "SiHCl3": {"reaction": "5/16 Mo3Si(s) + SiHCl3(g) → 3/16 Mo5Si3(s) + 3/4 SiCl4(g) + 1/2 H2(g)", "electronic energy, and free energy at 200, 300 and 400 °C with each gas at 1 bar, in eV": {"rev-vdW-DF2": [-0.18, -0.26, -0.27, -0.28], "r²SCAN+rVV10": [-0.19, -0.27, -0.28, -0.29], "optB88-vdW": [-0.14, -0.21, -0.22, -0.23], "RPBE": [-0.11, -0.18, -0.2, -0.21]}, "agreement": "The functionals agree on the sign at 300 °C, where they differ by up to 0.08 eV, or 33% of its mean size."}, "H2": "none"}, "decomposition_in_the_gas": {"method": "Single points in Gaussian bases in our DFT code, on PBE0-D3(BJ) structures, for the single steps that a search with the learned potential OrbMol-v2 found likeliest. Saddles have transition-state theory's rates, and bonds that break without one a ceiling, from rejoining at every collision. The rates are for 10 Pa of the vapour in 100 Pa of N2, and are forward ones alone, so less is lost where the products rejoin. Surfaces, chains and routes of several steps aren't counted, and can be far faster. Against 5 measured rates of silanes' and aluminium alkyls' eliminations at high pressure, the rates were off by a mean factor of 18.1 in ωB97M-V, 19.8 in PBE0-D3(BJ) and 86.0 in r²SCAN-D4. As free-energy barriers, in ωB97M-V, 8 differences between them of over 0.2 eV (0.68 on average) were 29% off, and 100% had the right sign. So ωB97M-V missed our pass mark (tenfold, with differences under 50% off and 85% right in sign). No transition metal's rate was checked, nor the slowing at low pressure. These rates aren't in the simulation.", "Mo(N(CH3)2)4": {"fastest_at_400_°C": "Mo(N(CH3)2)4 → Mo(N(CH3)2)3(CH3N) + CH3", "log10 of a ceiling on the calculated channels' forward rate per second at 200, 300 and 400 °C": {"ωB97M-V": [-1.0, 2.5, 5.1], "PBE0-D3(BJ)": [0.7, 4.1, 6.2], "r²SCAN-D4": [4.8, 6.6, 6.8], "ωB97M(2)": [0.7, 4.1, 6.2]}}, "SiHCl3": {"fastest_at_400_°C": "SiHCl3 → SiCl2 + HCl", "log10 of the calculated channels' forward rate per second at 200, 300 and 400 °C": {"ωB97M-V": [-18.0, -12.5, -8.6], "PBE0-D3(BJ)": [-16.2, -11.0, -7.4], "r²SCAN-D4": [-15.6, -10.5, -7.0], "ωB97M(2)": [-18.8, -13.1, -9.2], "CCSD(T)": [-18.4, -12.8, -8.9]}}, "H2": {"fastest_at_400_°C": "H2 → 2 H", "log10 of a ceiling on the calculated channels' forward rate per second at 200, 300 and 400 °C": {"ωB97M-V": [-39.8, -31.6, -25.8], "PBE0-D3(BJ)": [-38.0, -30.1, -24.5], "r²SCAN-D4": [-39.4, -31.3, -25.6], "ωB97M(2)": [-39.8, -31.6, -25.8], "CCSD(T)": [-40.2, -31.9, -26.1]}}}}, "simulated_growth": {"about": "Simulated every 25 °C. Growth is the metal's atoms a nm² in the last cycle, and counts from 0.15. It's unlimited, as in chemical vapour deposition, if it's over 30 or if a dose of the precursor by itself still deposits over a quarter as much after 200 to 1,900 s of it, on the shared steps, which lack any traps or routes that this cycle's add. That deposit may then still be changing, by tenfold or more. What one reactant deposits otherwise is named at about that share, and etching is a net loss of the metal. Such rates assume an endless supply of gas. Self-limited growth needn't be saturated, since the cycle may clear the residues that stop a reactant by itself. A window is where growth is self-limited, the metal's share of the deposit is within 9 at.% of the film's, the precursor doesn't go on depositing with its residues, and no foreign solid is named. One is named only if it's favoured at the end of every dose (in unlimited growth, of the precursor's), among the elements and the incomplete set of compounds, nearly all binary, that were calculated. The face also has to hold over one atom a nm² of each of its foreign elements, even if only in whole ligands, so a solid may be favoured within a window too. Of several, the one that gains most for each of its atoms is named, though another may be more stable. Where the cycles swing, and no solid passes that test in all of them, one that passes it in over half of them is named. Wherever growth passed those tests as self-limited, up to five cycles were also run with the precursor's dose 100 times as long, and likewise with that of any co-reactant with Al or Zn. The precursor's part of a deposit is its metal, and that co-reactant's is all the rest. Unless that part was then under 4.5 atoms a nm², or under 7.5 times the usual growth, whole runs followed with the dose 10 and 100 times as long, and one that swings gives its mean. A rise from one length to the next is steep if each usual dose's length adds over 0.15 atoms a nm², and over a quarter of the usual growth. Growth doesn't count as self-limited where that part passes 45 atoms a nm² (80 for the precursor on a metal, with a co-reactant of Si or B, or with one of Al or Zn where the precursor alone deposits under 0.15) with or after a steep rise, even if it then levels off. Where the hundredfold dose gave under 45, but over 13.5 and over 22.5 times the usual growth, a dose 1,000 times as long was run too, which counts only if its own rise is steep. All those runs start from the clean face, which a longer dose can poison sooner, so a rise can be missed. The amounts are given up to 400 °C, and not for the further runs. All four functionals put every checked deposition from a halide, a carbonyl or RuO4 too far uphill, by about half of its enthalpy's mean size, so a lack of growth, or etching, may be false even where they agree.", "doubt": "Any metal from the precursor by itself grows at this compound face's rates, though it would soon cover the face, so such growth may be false. The precursor's carbon has no sink in the model's main runs, so any that stays shuts the face, and limits the growth by assumption. A lack of deposition by the precursor alone, or a window's upper end, is therefore no sign that it's stable. In the other limit, if its carbon can also become graphite with no barrier, which may be too easy, the precursor alone first goes on depositing at 100 °C in rev-vdW-DF2. Only bare C atoms and chains become graphite, so any other fragments can jam the face, and delay that by over 100 K. Growth counts as self-limited at 225 and 375 to 650 °C in rev-vdW-DF2; 300 to 325 and 450 to 650 °C in r²SCAN+rVV10; 275 to 475 °C in optB88-vdW, though it's unlimited at a lower temperature. Only thresholds tell the two apart, so it may still rise in step with the dose. In rev-vdW-DF2 at 200 and 300 to 400 °C a dose converts or removes nearly all of the main solid in the one layer within reach, so with a deeper reach it might go on. Near or below the simulated amounts of N*, DFT's layers rebuild the face or react, so their saturation is unsure, and a real face may go on reacting.", "rev-vdW-DF2": {"outcomes": {"50 °C": "no growth of Mo3Si, with solid C favoured", "75 to 100 °C": "no growth of Mo3Si, with solid Si3N4 favoured", "125 °C": "no growth of Mo3Si, with solid Si3N4 favoured; the precursor by itself deposits more if its residues can form Mo2N", "150 °C": "no growth of Mo3Si, with solid Si3N4 favoured", "175 °C": "unlimited growth, off the film's composition, with solid C favoured", "200 °C": "growth, off the film's composition, with solid Si3N4 favoured; a dose converts or removes nearly all of the main solid within reach, so the amounts may depend on that assumed depth; the deposit rises steeply with a longer dose of Mo(N(CH3)2)4, to several layers", "225 °C": "self-limited growth, off the film's composition, with solid Si3N4 favoured", "250 °C": "growth, with solid Si3N4 favoured; the deposit rises steeply with a longer dose of Mo(N(CH3)2)4, to several layers", "275 °C": "growth, with solid Si3N4 favoured; the deposit rises steeply with a longer dose of Mo(N(CH3)2)4, to several layers; the precursor by itself deposits more if its residues can form MoC", "300 to 350 °C": "growth, off the film's composition; a dose converts or removes nearly all of the main solid within reach, so the amounts may depend on that assumed depth; the deposit rises steeply with a longer dose of Mo(N(CH3)2)4, to several layers; the precursor by itself deposits more if its residues can form Mo2C", "375 °C": "self-limited growth, off the film's composition; a dose converts or removes nearly all of the main solid within reach, so the amounts may depend on that assumed depth; the precursor by itself deposits more if its residues can form Mo2C", "400 to 600 °C": "self-limited growth, off the film's composition; a dose converts or removes nearly all of the main solid within reach, so the amounts may depend on that assumed depth; the precursor by itself deposits more if its residues can form MoC", "625 °C": "self-limited growth, off the film's composition; the precursor by itself deposits more if its residues can form MoC"}, "°C": [100, 150, 200, 250, 300, 350, 400], "Mo in a cycle": [0.038, 0.015, 6.1, 14, 16, 24, 28], "Si in a cycle": [0.077, 0.03, 6.9, 3.5, 31, 48, 54], "Mo from the precursor alone, with no sink for its carbon": [0.11, 0.32, 0.59, 0.82, 0.97, 1.3, 1.7], "the same if its residues can form solids": [0.12, 0.37, 0.66, 3.1, 12, 38, 140], "Mo from the precursor alone, if its residues can form solids, and its carbon graphite, with no barrier": [0.19, 5.4, 92, 1300, 13000, 49000, 76000], "atoms a nm² in a cycle with longer doses of Mo(N(CH3)2)4": {"200 °C": {"times as long": [1, 10, 100], "Mo": [6.1, 66, 220], "Si": [6.9, 2.6, 2.7]}, "225 °C": {"times as long": [1, 10, 100], "Mo": [16, 53, 220], "Si": [3.0, 3.0, 3.0]}, "250 °C": {"times as long": [1, 10, 100], "Mo": [14, 56, 260], "Si": [3.5, 3.6, 3.6]}, "275 °C": {"times as long": [1, 10, 100], "Mo": [14, 65, 290], "Si": [4.5, 4.6, 4.6]}, "300 °C": {"times as long": [1, 10, 100], "Mo": [16, 73, 300], "Si": [31, 6.4, 6.4]}, "325 °C": {"times as long": [1, 10, 100], "Mo": [19, 82, 290], "Si": [37, 9.7, 9.7]}, "350 °C": {"times as long": [1, 10, 100], "Mo": [24, 80, 280], "Si": [48, 15, 15]}, "375 °C": {"times as long": [1, 10, 100], "Mo": [29, 71, 270], "Si": [57, 28, 24]}, "400 °C": {"times as long": [1, 10, 100], "Mo": [28, 68, 260], "Si": [54, 130, 38]}}, "still_changing_in_the_last_cycle": "100 to 125 °C", "earlier_cycles_that_did_grow_where_the_last_doesn't,_if_ten_or_more": {"100 °C": 34, "125 °C": 17, "150 °C": 30}, "C left in broken ligands by its first dose": [5.2, 8.7, 12, 13, 12, 12, 13], "at_150_°C_where_the_cycles_give_no_growth": {"left_on_each_nm2": {"N*": 18, "Si*": 5.0, "Cl*": 0.77, "NH*": 0.11}, "most_limiting_step": "Mo(CH3NCH2)* → Mo* + CH3NCH2*, in the dose and purge of Mo(N(CH3)2)4. Its barrier on the bare face is 1.09 eV. Made ten times faster both ways, it raises the growth a few cycles later from 0.015 to 0.038, the most of 36 tried that pile up no residue. Over the last 20 of 200 more cycles the mean growth is 0.042 with that haste, and 0.015 without. It makes a bare adatom, which real growth may not need."}}, "r²SCAN+rVV10": {"outcomes": {"50 °C": "no growth of Mo3Si, with solid C favoured", "75 to 175 °C": "no growth of Mo3Si, with solid Si3N4 favoured", "200 to 225 °C": "unlimited growth, off the film's composition, with solid Si3N4 favoured", "250 °C": "unlimited growth, off the film's composition, with solid C favoured", "275 °C": "unlimited growth, with solid C favoured", "300 °C": "self-limited growth, off the film's composition, with solid Si3N4 favoured; a dose converts or removes nearly all of the main solid within reach, so the amounts may depend on that assumed depth", "325 °C": "self-limited growth, off the film's composition, with solid Si3N4 favoured; a dose converts or removes nearly all of the main solid within reach, so the amounts may depend on that assumed depth; the precursor by itself deposits more if its residues can form Mo2C", "350 to 375 °C": "growth, off the film's composition, with solid Si3N4 favoured; a dose converts or removes nearly all of the main solid within reach, so the amounts may depend on that assumed depth; the deposit rises steeply with a longer dose of Mo(N(CH3)2)4, to several layers; the precursor by itself deposits more if its residues can form Mo2C", "400 to 425 °C": "growth, off the film's composition; a dose converts or removes nearly all of the main solid within reach, so the amounts may depend on that assumed depth; the deposit rises steeply with a longer dose of Mo(N(CH3)2)4, to several layers; the precursor by itself deposits more if its residues can form Mo2C", "450 °C": "self-limited growth, off the film's composition; a dose converts or removes nearly all of the main solid within reach, so the amounts may depend on that assumed depth; the precursor by itself deposits more if its residues can form Mo2C", "475 to 650 °C": "self-limited growth, off the film's composition; a dose converts or removes nearly all of the main solid within reach, so the amounts may depend on that assumed depth; the precursor by itself deposits more if its residues can form MoC"}, "°C": [100, 150, 200, 250, 300, 350, 400], "Mo in a cycle": [0.11, 0.01, 0.19, 47, 29, 22, 20], "Si in a cycle": [0.23, 0.02, 0.37, 4.4, 59, 44, 40], "Mo from the precursor alone, with no sink for its carbon": [0.025, 0.061, 0.41, 0.51, 1.2, 0.71, 0.5], "the same if its residues can form solids": [0.026, 0.078, 0.41, 1.0, 3.9, 15, 30], "Mo from the precursor alone, if its residues can form solids, and its carbon graphite, with no barrier": [0.059, 0.014, 34, 490, 5200, 36000, 100000], "atoms a nm² in a cycle with longer doses of Mo(N(CH3)2)4": {"300 °C": {"times as long": [1, 10, 100], "Mo": [29, 78, 310], "Si": [59, 21, 21]}, "325 °C": {"times as long": [1, 10, 100], "Mo": [25, 74, 320], "Si": [50, 42, 38]}, "350 °C": {"times as long": [1, 10, 100], "Mo": [22, 77, 310], "Si": [44, 150, 64]}, "375 °C": {"times as long": [1, 10, 100], "Mo": [20, 79, 300], "Si": [40, 160, 100]}, "400 °C": {"times as long": [1, 10, 100], "Mo": [20, 89, 270], "Si": [40, 180, 250]}}, "still_changing_in_the_last_cycle": "50 to 100 and 150 to 250 °C", "earlier_cycles_that_did_grow_where_the_last_doesn't,_if_ten_or_more": {"100 °C": 50, "125 °C": 18, "150 °C": 13, "175 °C": 23}, "C left in broken ligands by its first dose": [4.7, 8.5, 9.0, 13, 14, 13, 12], "at_175_°C_where_the_cycles_give_no_growth": {"left_on_each_nm2": {"N*": 18, "Si*": 5.2, "NH*": 0.2, "Cl*": 0.11}, "most_limiting_step": "H* + N* → NH*, in the dose and purge of H2. Its barrier on the bare face is 0.69 eV. Made ten times faster both ways, it raises the growth a few cycles later from 0.0069 to 0.018, the most of 35 tried that pile up no residue. Over the last 20 of 200 more cycles the mean growth is 0.011 with that haste, and 0.0037 without."}}, "optB88-vdW": {"outcomes": {"50 to 75 °C": "no growth of Mo3Si, with solid C favoured", "100 to 125 °C": "no growth of Mo3Si, with solid Si3N4 favoured", "150 °C": "self-limited growth, off the film's composition, with solid Si3N4 favoured", "175 °C": "growth, off the film's composition, with solid Si3N4 favoured; the deposit rises steeply with a longer dose of Mo(N(CH3)2)4, to several layers", "200 °C": "growth, off the film's composition, with solid Si3N4 favoured; a dose converts or removes nearly all of the main solid within reach, so the amounts may depend on that assumed depth; the deposit rises steeply with a longer dose of Mo(N(CH3)2)4, to several layers", "225 to 250 °C": "unlimited growth, off the film's composition, with solid C favoured", "275 °C": "self-limited growth", "300 to 400 °C": "self-limited growth, off the film's composition; a dose converts or removes nearly all of the main solid within reach, so the amounts may depend on that assumed depth; the precursor by itself deposits more if its residues can form Mo2C", "500 to 650 °C": "unlimited growth, off the film's composition, with solid C favoured; a dose converts or removes nearly all of the main solid within reach, so the amounts may depend on that assumed depth; the precursor by itself deposits more if its residues can form MoC"}, "°C": [100, 150, 200, 250, 300, 350, 400], "Mo in a cycle": [0.15, 0.8, 8.3, 46, 21, 17, 21], "Si in a cycle": [0.099, 1.1, 5.2, 4.7, 40, 33, 40], "Mo from the precursor alone, with no sink for its carbon": [0.085, 0.082, 1.3, 1.2, 0.95, 1.2, 1.9], "the same if its residues can form solids": [0.087, 0.1, 1.4, 2.0, 7.5, 23, 78], "Mo from the precursor alone, if its residues can form solids, and its carbon graphite, with no barrier": [0.23, 8.9, 160, 1500, 7600, 33000, 120000], "atoms a nm² in a cycle with longer doses of Mo(N(CH3)2)4": {"150 °C": {"times as long": [1, 10, 100], "Mo": [0.8, 1.4, 2.6], "Si": [1.1, 1.2, 1.2]}, "175 °C": {"times as long": [1, 10, 100], "Mo": [3.6, 4.8, 1400], "Si": [2.7, 2.4, 1.4]}, "200 °C": {"times as long": [1, 10, 100], "Mo": [8.3, 360, 640], "Si": [5.2, 2.4, 2.5]}, "300 °C": {"times as long": [1, 10, 100], "Mo": [21, 43, 160], "Si": [40, 11, 11]}, "325 °C": {"times as long": [1, 10, 100], "Mo": [18, 49, 150], "Si": [34, 46, 18]}, "350 °C": {"times as long": [1, 10, 100], "Mo": [17, 51, 160], "Si": [33, 91, 29]}, "375 °C": {"times as long": [1, 10, 100], "Mo": [19, 51, 170], "Si": [36, 100, 48]}, "400 °C": {"times as long": [1, 10, 100], "Mo": [21, 51, 200], "Si": [40, 99, 94]}}, "still_changing_in_the_last_cycle": "100 to 150 °C", "earlier_cycles_that_did_grow_where_the_last_doesn't,_if_ten_or_more": {"100 °C": 93, "125 °C": 41}, "where_the_layer_swings_from_cycle_to_cycle_so_that_the_last_ones'_mean_is_given": "200 °C", "C left in broken ligands by its first dose": [4.8, 8.2, 10, 15, 14, 14, 14], "at_125_°C_where_the_cycles_give_no_growth": {"left_on_each_nm2": {"N*": 16, "SiCl3*": 2.3, "Cl*": 1.3, "NH*": 0.99}, "most_limiting_step": "Mo(CH3NCH2)* → Mo* + CH3NCH2*, in the dose and purge of Mo(N(CH3)2)4. Its barrier on the bare face is 1.05 eV. Made ten times faster both ways, it raises the growth a few cycles later from 0.026 to 0.11, the most of 32 tried that pile up no residue. Over the last 20 of 200 more cycles the mean growth is 0.09 with that haste, and 0.023 without. It makes a bare adatom, which real growth may not need."}}, "RPBE": {"outcomes": {"50 to 650 °C": "no growth of Mo3Si"}, "°C": [100, 150, 200, 250, 300, 350, 400], "Mo in a cycle": [0, 0, 0, 0, 0, 0, -0.007], "Si in a cycle": [0, 0, 0, 0, 0, 0, 0], "Mo from the precursor alone, with no sink for its carbon": [0, 0, 0, 0, 0, 0, 0], "Mo from the precursor alone, if its residues can form solids, and its carbon graphite, with no barrier": [0, 0, 0, 0, 0, 0, 0], "still_changing_in_the_last_cycle": "100 °C", "C left in broken ligands by its first dose": [0, 0, 0, 0, 0, 0, 0], "at_400_°C_where_the_cycles_give_no_growth": {"left_on_each_nm2": {}}}, "rev-vdW-DF2, if every adsorbate crowds every other": {"50 to 75 °C": "no growth of Mo3Si, with solid C favoured", "100 °C": "no growth of Mo3Si, with solid Si3N4 favoured", "125 °C": "no growth of Mo3Si, with solid Si3N4 favoured; the precursor by itself deposits more if its residues can form MoN", "150 °C": "no growth of Mo3Si, with solid Si3N4 favoured; the precursor by itself deposits more if its residues can form Mo2N", "175 °C": "unlimited growth, with solid Si3N4 favoured", "200 °C": "unlimited growth, off the film's composition, with solid Si3N4 favoured", "225 to 250 °C": "unlimited growth, off the film's composition, with solid C favoured", "275 °C": "unlimited growth, off the film's composition, with solid C favoured; the precursor by itself deposits more if its residues can form MoC", "300 to 400 °C": "unlimited growth, off the film's composition, with solid C favoured; the precursor by itself deposits more if its residues can form Mo2C", "425 °C": "unlimited growth, off the film's composition, with solid C favoured; the precursor by itself deposits more if its residues can form MoC", "450 °C": "the equations couldn't be integrated", "475 to 650 °C": "unlimited growth, with solid C favoured; the precursor by itself deposits more if its residues can form MoC"}, "rev-vdW-DF2, if a metal atom can join or leave the film with one halogen, as at a kink": {"50 °C": "no growth of Mo3Si, with solid C favoured", "75 to 100 °C": "no growth of Mo3Si, with solid Si3N4 favoured", "125 °C": "no growth of Mo3Si, with solid Si3N4 favoured; the precursor by itself deposits more if its residues can form Mo2N", "150 °C": "no growth of Mo3Si, with solid Si3N4 favoured", "175 °C": "unlimited growth, off the film's composition, with solid C favoured", "200 °C": "growth, off the film's composition, with solid Si3N4 favoured; a dose converts or removes nearly all of the main solid within reach, so the amounts may depend on that assumed depth; the deposit rises steeply with a longer dose of Mo(N(CH3)2)4, to several layers", "225 to 250 °C": "growth, with solid Si3N4 favoured; the deposit rises steeply with a longer dose of Mo(N(CH3)2)4, to several layers", "275 °C": "growth, with solid Si3N4 favoured; the deposit rises steeply with a longer dose of Mo(N(CH3)2)4, to several layers; the precursor by itself deposits more if its residues can form MoC", "300 to 325 °C": "growth, off the film's composition; a dose converts or removes nearly all of the main solid within reach, so the amounts may depend on that assumed depth; the deposit rises steeply with a longer dose of Mo(N(CH3)2)4, to several layers; the precursor by itself deposits more if its residues can form Mo2C", "350 to 375 °C": "self-limited growth, off the film's composition; a dose converts or removes nearly all of the main solid within reach, so the amounts may depend on that assumed depth; the precursor by itself deposits more if its residues can form Mo2C", "400 to 600 °C": "self-limited growth, off the film's composition; a dose converts or removes nearly all of the main solid within reach, so the amounts may depend on that assumed depth; the precursor by itself deposits more if its residues can form MoC", "625 °C": "self-limited growth, off the film's composition; the precursor by itself deposits more if its residues can form MoC", "650 °C": "self-limited growth, off the film's composition; a dose converts or removes nearly all of the main solid within reach, so the amounts may depend on that assumed depth; the precursor by itself deposits more if its residues can form MoC"}}, "one_simulated_cycle": {"about": "Cycle 16 of rev-vdW-DF2's simulation at 300 °C, on each nm². Only the largest amounts are given.", "doses": [{"dose": "Mo(N(CH3)2)4", "gases_given_off_less_taken_up": {"H2(g)": 54, "CH3NCH2(g)": 52, "Mo(N(CH3)2)4(g)": -16, "HCN(g)": 9.6, "N2(g)": 0.034}, "left_after_its_purge": {"C2*": 6.0, "N*": 1.7, "Si*": 0.12}, "change_in_solids": {"MoSi2(s)": -4.9, "Mo5Si3(s)": 4.1, "Mo3Si(s)": 0.045}}, {"dose": "SiHCl3", "gases_given_off_less_taken_up": {"SiHCl3(g)": -200, "SiCl4(g)": 110, "H2(g)": 84, "SiCl2(g)": 54, "HCl(g)": 31, "HCN(g)": 0.68, "N2(g)": 0.033}, "left_after_its_purge": {"C2*": 5.6, "Cl*": 3.6, "Si*": 2.0, "N*": 1.0, "SiCl*": 0.13, "SiCl3*": 0.086}, "change_in_solids": {"MoSi2(s)": 21, "Mo5Si3(s)": -4.1, "Mo3Si(s)": -0.045}}, {"dose": "H2", "gases_given_off_less_taken_up": {"H2(g)": -13, "C2H4(g)": 5.4, "HCl(g)": 4.0, "HCN(g)": 0.38, "CH4(g)": 0.082}, "left_after_its_purge": {"Si*": 2.6, "N*": 0.61}, "change_in_solids": {"MoSi2(s)": -0.23, "Mo5Si3(s)": 0.047}}]}, "simulated_window_up_to_400_°C": {"rev-vdW-DF2": "none", "r²SCAN+rVV10": "none", "optB88-vdW": "275 °C", "RPBE": "none", "agreement": "The functionals disagree on whether there is one.", "rev-vdW-DF2, if every adsorbate crowds every other": "none", "rev-vdW-DF2, if a metal atom can join or leave the film with one halogen, as at a kink": "none", "what the precursor's own deposition leaves of each window if its carbon can also become graphite with no barrier": {"optB88-vdW": "none"}, "self-limited growth, without the window's other conditions": {"rev-vdW-DF2": "225 and 375 to 400 °C", "r²SCAN+rVV10": "300 to 325 °C", "optB88-vdW": "150 and 275 to 400 °C", "RPBE": "none"}}}